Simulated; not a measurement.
{"material": "amorphous Sb₃₆Te₃₈Se₂₆", "family": "infrared chalcogenide glasses", "design": {"base": "Sb", "second": "Se", "second_percent": 26, "third": "Te", "third_percent": 38, "fourth": null, "fourth_percent": 0}, "nominal_atomic_percent": {"Sb": 36.0, "Se": 26.0, "Te": 38.0}, "method": "One cell of this glass, which learned potentials quenched from the melt and DFT then relaxed. One cell's values scatter about the glass's. The melts were cooled under a load, which was chosen to bring six trial glasses near their measured densities. So fast a quench leaves more disorder than a real glass has, and the composition may really crystallise or unmix. The cells were relaxed in r²SCAN+rVV10 at one k-point, without spin, first by VASP and then more tightly by our DFT code, which moved this cell's atoms by up to 0.75 Å. The density, the neighbours, the spectrum and HSE06's levels are our DFT code's, of the cells as it left them. The moduli, the formation energy and any dielectric constant are VASP's, of the cells as VASP had left them. A cell counts as relaxed if no force is over 0.15 eV/Å. A learned potential proposes how the ions follow a strain or a field, and directions in which it slides are pinned. That can leave one cell's modulus a fifth too high. The moduli are Voigt's averages, an upper bound. Neighbours are counted within 0.4 Å of the sum of their covalent radii but not across four-membered rings, and their means are over the atoms. The mean bond length averages each kind of bond's median. The formation energy is from the elements' crystals and molecules, whose runs had their own cutoff and k-meshes, with no correction. The electrons' responses are plain r²SCAN's. The spectrum is our DFT code's, of independent electrons on a 2×2×2 mesh, with the empty bands raised by HSE06's shift. Tauc's line is fitted where α is 100,000 to 400,000 per cm. The index is at 1550 nm, from that spectrum alone. The index leaves out the defects' absorption, below the Tauc gap or under 0.25 eV in r²SCAN. From that cut up to the foot of the range of Tauc's fit, or to 0.2 eV above the cut if that is higher, ε₂ is capped by a curve of Tauc's form, (1 − cut/E)², which is scaled to meet the spectrum there, so that ε₂ falls to zero with no step. That shape is a choice. The cut, and the share of ε₂ that the cap keeps, are the whole glass's. A nearly gapless cell's index can be a fifth from the others'. In plain r²SCAN this cell's gap is 0.78 eV at Γ, but 0.65 eV on the spectrum's mesh, so a gap at Γ overstates its band gap.", "check_against_measurements": {"summary": "Against measurements on chalcogenide films and glasses, this method's mean error, and its root-mean-square error in a change, were: density 3% low and 4% (32 cases, and 1 with no value); Young's modulus 14% low and 20% (32 cases); index 7% high and 11% (18 cases); dielectric constant κ 4% high and 24% (8 cases, and 2 with no value); Tauc gap 22% low and 29% (27 cases). Over amorphous materials of all sorts, they were 1% high and 2% for 50 bond lengths, and 1% high and 13% for 53 coordination numbers. Between like materials the Tauc gap did no better than predicting no change. There were too few cases to judge dielectric constant κ. No formation energy or thermal conductivity was compared. The check didn't have the cap on the spectrum, or our DFT code's relaxation, spectra and levels, so the errors with those are untested.", "properties": {"density": {"bar": "met", "least_change_taken_as_resolved": "10%"}, "Young's modulus": {"bar": "missed, with an error in a change of 20%, against a bar of 13% and 44% for predicting no change", "least_change_taken_as_resolved": "22%"}, "refractive index": {"bar": "missed, with an error in a change of 11%, against a bar of 3.5% and 22% for predicting no change", "least_change_taken_as_resolved": "13%"}, "mean bond length": {"bar": "missed, with an error in a change of 2.7% among films, against a bar of 2% and 22% for predicting no change", "least_change_taken_as_resolved": "4%"}, "mean coordination number": {"bar": "missed, with an error in a change of 13% (15% among films), against a bar of 10% and 69% for predicting no change", "least_change_taken_as_resolved": "17%"}}, "failed": {"Tauc gap, between like materials": "an error in a change of 29%, against a bar of 9% and 24% for predicting no change"}}, "atoms_in_the_cell": {"Sb": 36, "Se": 26, "Te": 38}, "density_g_per_cm3": 5.659, "youngs_modulus_gpa": null, "mean_coordination": 2.54, "mean_bond_length_angstrom": 2.782, "formation_energy_ev_per_atom": -0.076, "refractive_index": 4.183, "tauc_gap_ev": 0.939, "bulk_modulus_gpa": null, "shear_modulus_gpa": null, "hse06_gap_between_levels_at_gamma_ev": 1.052, "failures": ["It gave no response to a field. As VASP had left it, its gap in r²SCAN is under 0.25 eV, which is too narrow for a finite field."], "structure_from_the_learned_potential": {"cubic_cell_side_angstrom": 14.71, "positions_angstrom": {"Sb": [[5.996, 8.28, 13.674], [14.053, 4.617, 0.492], [8.99, 7.493, 9.838], [6.208, 11.118, 6.165], [5.926, 0.599, 2.043], [2.31, 5.834, 3.255], [0.893, 1.3, 7.751], [9.637, 4.619, 7.074], [10.959, 11.896, 9.408], [10.071, 12.108, 2.145], [6.954, 13.176, 9.427], [4.206, 11.3, 10.879], [12.497, 1.082, 0.839], [6.97, 4.212, 3.49], [8.727, 3.845, 14.452], [0.311, 11.432, 9.581], [6.389, 11.046, 1.52], [0.217, 7.425, 9.519], [1.89, 0.857, 3.675], [8.873, 11.766, 13.083], [11.165, 4.127, 3.276], [1.99, 0.742, 0.036], [13.063, 11.45, 13.066], [1.183, 8.845, 0.632], [11.156, 4.489, 10.89], [2.418, 9.615, 4.251], [8.846, 0.892, 5.092], [9.778, 9.253, 5.831], [4.35, 6.816, 10.19], [13.43, 4.469, 6.841], [4.139, 4.218, 13.479], [4.303, 2.01, 10.177], [5.059, 1.23, 6.348], [6.919, 7.445, 5.776], [13.605, 9.263, 6.085], [11.226, 1.133, 8.376]], "Se": [[0.222, 10.047, 11.799], [2.22, 5.256, 9.598], [12.178, 6.538, 12.481], [3.781, 3.027, 7.797], [11.331, 2.473, 6.098], [0.569, 2.877, 5.747], [13.11, 9.458, 8.658], [7.922, 10.181, 4.238], [10.752, 13.014, 14.481], [7.012, 13.334, 0.501], [6.728, 14.086, 4.259], [0.888, 10.907, 6.058], [5.935, 13.043, 11.806], [5.234, 5.722, 4.933], [4.659, 10.423, 14.35], [4.938, 8.906, 6.661], [1.265, 10.862, 2.275], [9.08, 5.841, 11.948], [3.32, 14.052, 1.947], [11.257, 6.272, 8.484], [9.164, 14.108, 7.124], [4.401, 12.133, 8.407], [7.364, 2.908, 6.006], [13.55, 2.718, 2.583], [12.692, 5.775, 4.648], [6.493, 0.961, 8.967]], "Te": [[13.586, 13.989, 7.172], [2.463, 9.042, 9.052], [8.711, 9.63, 0.416], [10.861, 10.109, 11.679], [7.967, 1.675, 12.706], [14.584, 7.169, 2.53], [1.816, 3.588, 11.499], [11.545, 11.409, 5.683], [12.727, 9.205, 0.168], [2.341, 13.483, 10.694], [8.973, 6.171, 3.626], [13.165, 13.437, 10.559], [14.678, 6.418, 12.878], [3.417, 7.273, 12.794], [6.705, 9.156, 11.053], [13.511, 2.757, 9.563], [8.853, 1.999, 1.938], [1.408, 13.082, 13.309], [13.938, 13.557, 4.343], [13.997, 2.361, 13.36], [11.236, 5.626, 0.881], [0.689, 6.675, 6.819], [10.766, 2.125, 12.695], [9.501, 13.88, 10.799], [6.309, 5.186, 0.624], [2.576, 14.14, 6.032], [3.734, 7.773, 1.806], [2.17, 3.904, 1.182], [8.515, 10.124, 8.187], [5.857, 4.264, 11.101], [11.448, 14.469, 3.471], [12.203, 10.339, 2.715], [9.159, 2.972, 9.311], [14.304, 13.625, 1.188], [4.604, 1.349, 13.588], [4.137, 2.615, 3.966], [4.294, 11.703, 4.079], [7.174, 5.964, 8.235]]}}, "structure_relaxed_by_dft": {"cubic_cell_side_angstrom": 14.905, "positions_angstrom": {"Sb": [[5.875, 8.457, 13.667], [14.246, 4.509, 0.635], [9.25, 7.295, 10.061], [6.559, 11.281, 6.326], [5.964, 0.388, 2.111], [2.236, 5.874, 3.407], [1.045, 1.535, 7.722], [9.874, 4.405, 7.211], [11.079, 12.377, 9.69], [10.093, 11.856, 2.014], [6.625, 13.505, 9.69], [4.206, 11.257, 11.161], [11.823, 1.035, 1.175], [7.261, 4.411, 3.5], [8.759, 3.453, 14.374], [0.23, 11.834, 9.739], [6.331, 10.86, 1.738], [0.121, 7.86, 9.403], [2.265, 0.932, 3.687], [8.813, 11.843, 13.265], [11.366, 4.184, 3.566], [1.347, 0.703, 0.043], [13.117, 11.331, 13.23], [1.722, 8.916, 0.746], [11.286, 4.225, 11.033], [2.581, 9.777, 4.496], [9.028, 0.715, 5.169], [10.191, 9.606, 5.991], [4.229, 7.053, 10.106], [13.81, 4.695, 6.832], [4.235, 4.475, 13.722], [4.084, 2.601, 9.982], [5.245, 1.617, 6.348], [7.327, 7.557, 6.157], [13.889, 9.729, 5.929], [11.83, 0.967, 8.391]], "Se": [[0.1, 10.159, 11.791], [2.122, 5.435, 9.755], [12.481, 6.203, 12.875], [4.036, 3.608, 7.588], [11.576, 2.424, 6.185], [0.604, 3.071, 5.667], [13.26, 9.674, 8.472], [8.189, 10.321, 4.431], [10.74, 13.022, 14.654], [7.079, 13.164, 0.828], [6.725, 14.359, 4.427], [1.051, 11.278, 6.041], [5.801, 13.199, 12.11], [5.688, 6.062, 4.793], [4.612, 10.518, 14.656], [5.343, 9.003, 6.878], [1.516, 10.895, 2.376], [9.275, 5.67, 12.169], [3.532, 14.222, 2.051], [11.456, 6.148, 9.044], [9.047, 14.138, 7.161], [4.591, 12.143, 8.693], [7.78, 3.091, 5.902], [13.382, 2.651, 2.63], [12.964, 5.909, 4.672], [6.144, 1.147, 9.186]], "Te": [[14.141, 14.354, 7.125], [2.466, 9.406, 9.011], [8.737, 9.661, 0.387], [10.855, 10.302, 11.746], [7.287, 1.385, 13.124], [0.019, 7.294, 2.378], [1.279, 4.14, 11.878], [11.865, 11.861, 5.921], [12.692, 8.964, 0.033], [2.308, 13.624, 10.853], [9.161, 6.635, 3.286], [13.245, 13.644, 11.014], [0.083, 6.36, 13.165], [3.312, 7.718, 12.662], [6.703, 9.432, 11.146], [13.743, 2.634, 9.618], [9.165, 2.018, 1.963], [1.414, 13.206, 13.452], [14.375, 13.928, 3.875], [14.221, 2.31, 13.633], [10.901, 5.84, 1.273], [0.763, 6.954, 6.799], [10.822, 1.294, 12.549], [9.395, 14.238, 11.132], [6.612, 5.124, 0.392], [2.928, 14.648, 6.19], [3.947, 7.624, 1.97], [1.987, 3.826, 1.433], [8.845, 10.152, 8.359], [5.746, 4.568, 11.279], [11.58, 14.281, 3.539], [12.488, 10.393, 2.397], [9.422, 2.723, 9.392], [14.323, 13.742, 1.045], [4.568, 1.656, 13.756], [4.464, 2.829, 3.781], [4.498, 11.828, 4.314], [7.343, 5.844, 8.433]]}}, "structure_as_vasp_had_left_it": {"cubic_cell_side_angstrom": 14.866, "positions_angstrom": {"Sb": [[5.904, 8.404, 13.693], [14.198, 4.391, 0.596], [9.166, 7.437, 9.988], [6.476, 11.272, 6.256], [6.057, 0.587, 2.047], [2.189, 5.922, 3.395], [0.858, 1.343, 7.875], [9.793, 4.595, 7.232], [11.08, 12.045, 9.541], [10.102, 12.031, 2.006], [6.749, 13.42, 9.431], [4.24, 11.248, 11.049], [12.339, 0.881, 1.083], [7.112, 4.325, 3.381], [8.772, 3.718, 14.488], [0.273, 11.697, 9.783], [6.464, 11.135, 1.513], [0.123, 7.688, 9.472], [2.153, 0.771, 3.768], [8.836, 12.086, 13.156], [11.348, 4.139, 3.503], [1.997, 0.661, 0.088], [13.068, 11.327, 13.186], [1.607, 9.012, 0.776], [11.213, 4.361, 11.054], [2.562, 9.724, 4.579], [9.054, 0.93, 5.046], [10.084, 9.444, 5.966], [4.21, 6.954, 10.172], [13.683, 4.546, 6.904], [3.978, 4.331, 13.667], [4.056, 2.511, 9.903], [5.265, 1.572, 6.34], [7.201, 7.497, 5.999], [13.863, 9.574, 6.027], [11.517, 1.003, 8.4]], "Se": [[0.128, 10.073, 11.857], [2.063, 5.313, 9.747], [12.403, 6.292, 12.84], [4.099, 3.594, 7.534], [11.516, 2.518, 6.174], [0.588, 2.921, 5.83], [13.252, 9.609, 8.575], [8.144, 10.26, 4.399], [10.872, 13.091, 14.577], [7.072, 13.398, 0.435], [6.863, 14.325, 4.267], [1.022, 11.187, 6.176], [6.003, 13.088, 11.879], [5.523, 6.025, 4.736], [4.643, 10.535, 14.559], [5.329, 9.001, 6.914], [1.367, 10.885, 2.541], [9.232, 5.767, 12.175], [3.574, 14.142, 2.021], [11.333, 6.312, 8.819], [9.268, 14.374, 7.147], [4.485, 12.045, 8.579], [7.675, 3.108, 5.885], [13.51, 2.639, 2.697], [12.986, 5.815, 4.67], [6.195, 1.144, 9.139]], "Te": [[13.872, 14.153, 7.202], [2.421, 9.279, 9.043], [8.707, 9.78, 0.251], [10.77, 10.217, 11.776], [7.933, 1.496, 12.906], [14.809, 7.274, 2.318], [1.254, 4.044, 11.91], [11.782, 11.674, 5.794], [12.616, 8.963, 0.14], [2.368, 13.556, 10.898], [9.124, 6.538, 3.253], [13.186, 13.519, 10.995], [0.05, 6.347, 13.125], [3.303, 7.574, 12.763], [6.598, 9.18, 11.048], [13.66, 2.654, 9.612], [9.032, 2.08, 1.952], [1.51, 13.148, 13.501], [14.318, 13.723, 4.101], [14.223, 2.158, 13.645], [10.876, 5.872, 1.201], [0.74, 6.849, 6.843], [10.736, 1.952, 12.866], [9.479, 14.055, 10.766], [6.369, 5.159, 0.452], [2.896, 14.541, 6.233], [3.862, 7.723, 1.987], [2.015, 3.849, 1.422], [8.779, 10.159, 8.372], [5.69, 4.438, 11.309], [11.558, 14.354, 3.563], [12.282, 10.299, 2.546], [9.324, 2.844, 9.389], [14.363, 13.688, 1.196], [4.32, 1.496, 13.402], [4.408, 2.728, 3.754], [4.452, 11.764, 4.276], [7.271, 5.902, 8.406]]}}, "notes_on_the_results": {"why_null": "Values of youngs_modulus_gpa, bulk_modulus_gpa and shear_modulus_gpa that aren't known to be sound are left out."}, "run_times": ["melt and quench on a learned NEP in LAMMPS, and an anneal on PET-MAD-S 1.6, 6 runs (100 atoms): 1,086 to 1,460 s each on 4 vCPUs (Intel Xeon).", "r²SCAN+rVV10 relaxation in our DFT code, 6 runs (100 atoms): 132 to 391 s each on 8 vCPUs (AMD EPYC, Intel Xeon).", "r²SCAN optical spectrum and HSE06 levels in our DFT code, 6 runs (100 atoms): 135 to 324 s each on 16 vCPUs (AMD EPYC, Intel Xeon)."]}